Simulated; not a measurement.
{"formula": "BaMg2InSn", "space_group": "P4/nmm", "property": "surface energy and work function", "of": {"face": "(1 0 0)", "termination": "BaMg2InSn, with BaMg2InSn at 2.42 Å beneath it as cut"}, "method": {"name": "r²SCAN on a slab", "program": "dft", "known_error": "In our r²SCAN tests, work functions were 0.2 eV too low on average and up to 0.7 (37 faces of 16 crystals), and five elements' mean surface energies within 21% of measurement; compounds' are untested."}, "notes": ["The surface stress is rough: in our test on one face of a metal, it went from 0.8 to 1.9 N/m with the mesh and the thickness.", "The cut breaks 9.9 Ba–Mg (3.73 to 3.90 Å), 6.6 Ba–Sn (3.68 Å), 3.3 Ba–In (4.02 Å), 3.3 In–In (3.42 Å), 3.3 Mg–In (2.97 Å), 3.3 Mg–Mg (3.42 Å) and 3.3 Mg–Sn (2.95 Å) bonds per nm², for the two new faces together.", "The slab is bare and stoichiometric. A learned potential (PET-OMat) chose its cut and starting positions, from which r²SCAN relaxed it. A reconstruction may have been missed, and no other thickness was tried.", "The values leave out spin–orbit coupling."], "values": {"surface_energy_J_per_m2": 0.72, "work_function_eV": 3.5, "tensile_surface_stress_averaged_over_directions_N_per_m": 0.8, "outer_atoms_move_out_from_slab_middle_A": {"Ba": -0.08, "Mg": {"least": -0.05, "greatest": 0.29}, "In": -0.1, "Sn": 0.11}}, "structure": {"origin_choice": 2, "cell": {"a": 4.835, "c": 12.53}, "sites": [["Ba", "2c", 0.25, 0.25, 0.2438], ["Mg", "2a", 0.75, 0.25, 0], ["Mg", "2c", 0.25, 0.25, 0.6378], ["In", "2b", 0.75, 0.25, 0.5], ["Sn", "2c", 0.25, 0.25, 0.8657]], "relaxed_in": "r²SCAN", "starting_structure": "a calculated one from the Open Quantum Materials Database", "slab": {"atoms": 30, "thickness_A": 14.5, "surface_cell": {"a": 4.84, "b": 12.53, "gamma": 90.0}}}, "ground_state": {"method": "r²SCAN", "program": "dft", "energy_above_hull_meV_per_atom": 0, "magnetic_order": "none"}, "run_times": {"this_property": ["The learned potential PET-OMat, first guess at the structure, which DFT may not use (10 atoms): 7 s on 4 vCPUs (Intel Xeon).", "The learned potential PET-OMat, screening and relaxations of candidate slabs, 3 runs (at most 112 atoms): from 42 s (1 face) to 7.7 min (13 faces) on 16 vCPUs (AMD EPYC), summing to 9.1 min.", "r²SCAN relaxation in a fixed cell, 3 runs (cell with vacuum): from 15 s (10 atoms, 64 k-points, 4 steps) to 1.9 min (40 atoms, 18 k-points, 5 steps) on 16 vCPUs (Intel Xeon), summing to 3.1 min.", "r²SCAN single point, 5 runs: from 15 s (10 atoms, 864 k-points) to 76 s (40 atoms, 32 k-points, cell with vacuum) on 16 vCPUs (Intel Xeon), summing to 3.1 min.", "r²SCAN single point (10 atoms, 144 k-points, cell with vacuum): 41 s on 4 vCPUs (Intel Xeon).", "Together these used 4.1 vCPU-hours.", "These runs were for 3 cuts of its faces together."]}}